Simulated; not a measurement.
{"formula": "Mo6Ni6C", "space_group": "Fd-3m", "property": "shifts of the vibrations at Γ with pressure", "method": {"name": "harmonic modes at Γ, from force constants by perturbation theory in r²SCAN, in cells with 2% less and more volume, with the shape and atoms relaxed", "program": "The DFT code, with our own scripts for the modes and their slopes", "known_error": "In our only test on a metal, Sb, the slope was nearly twice the measured one, while in 14 insulators without moments, half of 62 measured slopes, all under 10 cm⁻¹ per GPa, were met within 0.4."}, "notes": ["A Grüneisen parameter is −d ln ν/d ln V, and a slope is that times the frequency over the bulk modulus, both at zero pressure and 0 K.", "In our tests, two codes' Grüneisen parameters differed by up to 0.15 for lines above 170 cm⁻¹, and mostly by up to 0.4 for those from 90 to 150, and none under 90 was compared. For a line near 90 cm⁻¹ that pressure softens fast, they were −5.9 and −4.4.", "In our tests on 20 non-magnetic metals in r²SCAN, 1.5 times the k-points along each axis changed the highest line's Grüneisen parameter by 3% or less in 18, and by 10 and 14% in the other two.", "The k-points can move a metal's low modes far: in our tests a denser mesh raised one by half in one metal, and made a large imaginary one real in another."], "caution": "Some of these results are doubtful; see the notes after them.", "structure": {"origin_choice": 2, "cell": {"a": 10.827}, "sites": [["Mo", "48f", 0.4258, 0.125, 0.125], ["Ni", "16c", 0, 0, 0], ["Ni", "32e", 0.2082, 0.2082, 0.2082], ["C", "8b", 0.375, 0.375, 0.375]], "relaxed_in": "r²SCAN", "starting_structure": "a calculated one from the Materials Project"}, "values": {"highest_mode_slope_cm-1_per_GPa": 3.4, "highest_mode_gruneisen_parameter": 1.66, "least_gruneisen_parameter_of_modes_from_50_cm-1": 1.6, "modes": [{"frequency_cm-1": 104, "symmetry": "T2u", "allowed_in": "neither Raman nor infrared", "gruneisen_parameter": 4.7, "slope_cm-1_per_GPa": 1.7, "kinetic_energy_and_motion": "Mo 71%, Ni 29%"}, {"frequency_cm-1": 115, "symmetry": "T1g", "allowed_in": "neither Raman nor infrared", "gruneisen_parameter": 1.6, "slope_cm-1_per_GPa": 0.7, "kinetic_energy_and_motion": "Mo 96%; turns Mo₆C groups"}, {"frequency_cm-1": 147, "symmetry": "T2g", "allowed_in": "Raman", "gruneisen_parameter": 2.5, "slope_cm-1_per_GPa": 1.3, "kinetic_energy_and_motion": "Mo 68%, Ni 31%; shifts Mo₆C groups"}, {"frequency_cm-1": 152, "symmetry": "T1u", "allowed_in": "infrared", "gruneisen_parameter": 1.8, "slope_cm-1_per_GPa": 1.0, "kinetic_energy_and_motion": "Mo 65%, Ni 34%"}, {"frequency_cm-1": 154, "symmetry": "Eu", "allowed_in": "neither Raman nor infrared", "gruneisen_parameter": 2.3, "slope_cm-1_per_GPa": 1.2, "kinetic_energy_and_motion": "Ni 59%, Mo 41%"}, {"frequency_cm-1": 159, "symmetry": "Eu", "allowed_in": "neither Raman nor infrared", "gruneisen_parameter": 2.5, "slope_cm-1_per_GPa": 1.4, "kinetic_energy_and_motion": "Mo 56%, Ni 44%; stretches Mo–C antisymmetrically"}, {"frequency_cm-1": 160, "symmetry": "T2u", "allowed_in": "neither Raman nor infrared", "gruneisen_parameter": 2.4, "slope_cm-1_per_GPa": 1.4, "kinetic_energy_and_motion": "Mo 53%, Ni 47%"}, {"frequency_cm-1": 164, "symmetry": "Eg", "allowed_in": "Raman", "gruneisen_parameter": 2.5, "slope_cm-1_per_GPa": 1.5, "kinetic_energy_and_motion": "Mo 96%; stretches Mo–C antisymmetrically"}, {"frequency_cm-1": 166, "symmetry": "T2g", "allowed_in": "Raman", "gruneisen_parameter": 2.2, "slope_cm-1_per_GPa": 1.3, "kinetic_energy_and_motion": "Mo 78%, Ni 22%; bends Mo₆C groups"}, {"frequency_cm-1": 167, "symmetry": "T1g", "allowed_in": "neither Raman nor infrared", "gruneisen_parameter": 1.7, "slope_cm-1_per_GPa": 1.0, "kinetic_energy_and_motion": "Mo 83%, Ni 17%; bends Mo₆C groups"}, {"frequency_cm-1": 172, "symmetry": "T1u", "allowed_in": "infrared", "gruneisen_parameter": 1.69, "slope_cm-1_per_GPa": 1.0, "kinetic_energy_and_motion": "Ni 63%, Mo 37%"}, {"frequency_cm-1": 177, "symmetry": "T2g", "allowed_in": "Raman", "gruneisen_parameter": 1.93, "slope_cm-1_per_GPa": 1.2, "kinetic_energy_and_motion": "Mo 94%; bends Mo₆C groups"}, {"frequency_cm-1": 180, "symmetry": "T2u", "allowed_in": "neither Raman nor infrared", "gruneisen_parameter": 2.08, "slope_cm-1_per_GPa": 1.3, "kinetic_energy_and_motion": "Mo 66%, Ni 34%"}, {"frequency_cm-1": 188, "symmetry": "A2u", "allowed_in": "neither Raman nor infrared", "gruneisen_parameter": 2.11, "slope_cm-1_per_GPa": 1.4, "kinetic_energy_and_motion": "Mo 64%, Ni 36%; stretches Mo–C symmetrically"}, {"frequency_cm-1": 194, "symmetry": "T1u", "allowed_in": "infrared", "gruneisen_parameter": 1.69, "slope_cm-1_per_GPa": 1.2, "kinetic_energy_and_motion": "Mo 65%, Ni 33%; bends Mo₆C groups"}, {"frequency_cm-1": 203, "symmetry": "A1g", "allowed_in": "Raman", "gruneisen_parameter": 2.62, "slope_cm-1_per_GPa": 1.9, "kinetic_energy_and_motion": "Mo 90%; stretches Mo–C symmetrically"}, {"frequency_cm-1": 222, "symmetry": "A2u", "allowed_in": "neither Raman nor infrared", "gruneisen_parameter": 2.14, "slope_cm-1_per_GPa": 1.7, "kinetic_energy_and_motion": "Ni 64%, Mo 36%"}, {"frequency_cm-1": 244, "symmetry": "T1u", "allowed_in": "infrared", "gruneisen_parameter": 2.21, "slope_cm-1_per_GPa": 1.9, "kinetic_energy_and_motion": "Ni 52%, Mo 48%"}, {"frequency_cm-1": 245, "symmetry": "Eg", "allowed_in": "Raman", "gruneisen_parameter": 2.26, "slope_cm-1_per_GPa": 2.0, "kinetic_energy_and_motion": "Ni 96%"}, {"frequency_cm-1": 251, "symmetry": "T2g", "allowed_in": "Raman", "gruneisen_parameter": 2.06, "slope_cm-1_per_GPa": 1.8, "kinetic_energy_and_motion": "Ni 87%"}, {"frequency_cm-1": 256, "symmetry": "T1g", "allowed_in": "neither Raman nor infrared", "gruneisen_parameter": 1.99, "slope_cm-1_per_GPa": 1.8, "kinetic_energy_and_motion": "Ni 79%, Mo 21%"}, {"frequency_cm-1": 270, "symmetry": "T2g", "allowed_in": "Raman", "gruneisen_parameter": 2.02, "slope_cm-1_per_GPa": 1.9, "kinetic_energy_and_motion": "Ni 57%, Mo 43%"}, {"frequency_cm-1": 271, "symmetry": "T1u", "allowed_in": "infrared", "gruneisen_parameter": 1.73, "slope_cm-1_per_GPa": 1.7, "kinetic_energy_and_motion": "Ni 81%, Mo 19%"}, {"frequency_cm-1": 271, "symmetry": "A1g", "allowed_in": "Raman", "gruneisen_parameter": 2.06, "slope_cm-1_per_GPa": 2.0, "kinetic_energy_and_motion": "Ni 90%"}, {"frequency_cm-1": 302, "symmetry": "T2u", "allowed_in": "neither Raman nor infrared", "gruneisen_parameter": 2.06, "slope_cm-1_per_GPa": 2.2, "kinetic_energy_and_motion": "Ni 89%"}, {"frequency_cm-1": 303, "symmetry": "Eu", "allowed_in": "neither Raman nor infrared", "gruneisen_parameter": 2.13, "slope_cm-1_per_GPa": 2.3, "kinetic_energy_and_motion": "Ni 96%"}, {"frequency_cm-1": 334, "symmetry": "A2u", "allowed_in": "neither Raman nor infrared", "gruneisen_parameter": 1.9, "slope_cm-1_per_GPa": 2.3, "kinetic_energy_and_motion": "Ni 100%"}, {"frequency_cm-1": 350, "symmetry": "T1u", "allowed_in": "infrared", "gruneisen_parameter": 1.93, "slope_cm-1_per_GPa": 2.4, "kinetic_energy_and_motion": "Ni 100%"}, {"frequency_cm-1": 562, "symmetry": "T2g", "allowed_in": "Raman", "gruneisen_parameter": 1.68, "slope_cm-1_per_GPa": 3.4, "kinetic_energy_and_motion": "C 96%; stretches Mo–C antisymmetrically"}, {"frequency_cm-1": 567, "symmetry": "T1u", "allowed_in": "infrared", "gruneisen_parameter": 1.66, "slope_cm-1_per_GPa": 3.4, "kinetic_energy_and_motion": "C 96%; stretches Mo–C antisymmetrically"}], "bulk_modulus_GPa": 281}, "ground_state": {"method": "r²SCAN", "program": "dft", "energy_above_hull_meV_per_atom": 0, "magnetic_order": "none"}, "notes_on_the_results": {"notes": ["If it's really a metal, free electrons largely hide the infrared lines.", "A separate calculation of its harmonic spectrum, by frozen waves, found no imaginary mode at its own wavevectors."]}, "run_times": {"this_property": ["r²SCAN relaxation in a fixed cell, 3 runs (26 atoms, 7×7×7 k-mesh, 3 steps): 20 to 23 s each on 16 vCPUs (AMD EPYC), summing to 65 s.", "r²SCAN DFPT Γ-point phonons with their ground state, 3 runs (26 atoms, 7×7×7 k-mesh): 2.4 to 3.2 h each on 16 vCPUs (AMD EPYC), summing to 8.6 h.", "Together these used 138 vCPU-hours."]}}